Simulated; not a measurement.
{"formula": "LaAg", "space_group": "Pm-3m", "property": "the elastic constants, and the bulk, shear and Young's moduli", "method": {"name": "small strains, starting from the crystal as relaxed in RPBE", "program": "our DFT code", "run_in": "RPBE", "as_run": ["Our DFT code strained the relaxed crystal, in RPBE."], "in_general": "The cell is strained slightly along each independent direction, its atoms are relaxed, and the elastic constants are read from the stresses, in the ground state's own method and magnetic order. The moduli are Hill's means for a dense polycrystal at 0 K. They say how a perfect crystal gives at first, and nothing of when it yields or breaks. Our DFT code, VASP or ABINIT gives the forces and stresses, and our own scripts fit the constants to them. Outside our DFT code they also relax the atoms, and they correct VASP's stress for its cutoff."}, "notes": ["Our DFT code strained the relaxed crystal, in RPBE."], "structure": {"cell": {"a": 3.883}, "sites": [["La", "1a", 0, 0, 0], ["Ag", "1b", 0.5, 0.5, 0.5]], "relaxed_in": "RPBE", "starting_structure": "a calculated one from the Materials Project"}, "values": {"bulk_modulus_in_GPa": 45, "shear_modulus_in_GPa": 15, "Young's_modulus_in_GPa": 41}, "notes_on_the_results": {"notes": ["Elastic constants in GPa (atoms relaxed under strains of about 2%): C₁₁ = 57.8, C₁₂ = 38.6, C₄₄ = 20.6.", "A polycrystal, by Hill's mean: bulk modulus 45.0 GPa, shear modulus 15.1 GPa, Young's modulus 40.8 GPa, Poisson's ratio 0.35."]}, "run_times": {"this_calculation": ["Our DFT code, RPBE relaxation in a fixed cell for the elastic constants, 2 runs (2 atoms, 21×21×21 k-mesh, 1 step): 5 s each on 16 vCPUs (AMD EPYC)."]}}